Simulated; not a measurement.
{"formula": "Zr4CuSnC2", "space_group": "P-6m2", "property": "relaxed structure and formation energy", "method": {"name": "r²SCAN", "program": "dft", "known_error": "On alloys and other crystals with few anions or none in our tests, it missed measured formation enthalpies by 0.05 eV per atom and volumes by 1.5% on average. Its competing phases and elements may have used any of our builds. Put on one zero, their energies agreed within 0.13 meV per atom in nine of ten, but about one magnetic run in fifty ended in another state."}, "notes": ["A learned potential took the relaxation's first steps, and DFT finished it. No distortion of lower symmetry was looked for, except any that an order of spins or orbitals brings, so the crystal may be unstable against one.", "The values with spin–orbit coupling rest on a further run, with no atom moved. All the others leave it out.", "The hull is built from a list of measured and predicted phases of these elements, in the same method. Most of those were relaxed by a learned potential and then loosely by DFT, which in a few left the potential's cell as it was.", "In our tests the cohesive energies of 22 transition metals missed by 0.4 eV per atom on average, and a compound carries its elements' errors in proportion.", "The states at the Fermi level are averaged over about 0.1 eV.", "A label such as Zr1 counts that element's sites, in the structure's order.", "Our list of phases has no other structure of this formula, so none was compared.", "r²SCAN puts grey tin, the reference for Sn, about 0.1 eV per atom too far below white tin, the metal (against the real difference in Mehl et al., arXiv:2010.07168). So a metal's formation energy can be about 0.1 eV too high for each Sn atom, as our fit to measured intermetallics also finds, with a wide scatter. That changes its energy above the hull only where elemental Sn is a competing phase."], "structure": {"cell": {"a": 3.353, "c": 13.978}, "sites": [["Zr", "2g", 0, 0, 0.3264], ["Zr", "2h", "1/3", "2/3", 0.1441], ["Cu", "1a", 0, 0, 0], ["Sn", "1d", "1/3", "2/3", 0.5], ["C", "2i", "2/3", "1/3", 0.2376]], "relaxed_in": "r²SCAN", "before_relaxation": {"source": "a calculated one from the Open Quantum Materials Database", "space_group": "P-6m2", "cell": {"a": 3.352, "c": 14.141}, "sites": [["Zr", "2g", 0, 0, 0.3274], ["Zr", "2h", "1/3", "2/3", 0.1466], ["Cu", "1a", 0, 0, 0], ["Sn", "1d", "1/3", "2/3", 0.5], ["C", "2i", "2/3", "1/3", 0.2385]]}}, "values": {"formation_energy_eV_per_atom": -0.664, "energy_above_hull_meV_per_atom": 107, "cohesive_energy_eV_per_atom": 6.31, "band_gap_eV": 0.0, "states_at_fermi_level_per_eV_per_atom": 0.77, "unenhanced_sommerfeld_coefficient_mJ_per_K2_per_mol_of_atoms": 1.82, "density_g_per_cm3": 6.97, "volume_Å3_per_atom": 17.01, "magnetic_order": "none", "formation_energy_with_spin_orbit_eV_per_atom": -0.665, "band_gap_with_spin_orbit_eV": 0.0, "states_at_fermi_level_with_spin_orbit_per_eV_per_atom": 0.77, "dimensions_of_bonding": 3, "is_polar": false, "nearest_neighbours_Å": {"Zr–C": 2.3, "Zr–Cu": 2.79, "Zr–Sn": 3.1}, "neighbours": {"Zr1": "3 C at 2.30 Å, 3 Sn at 3.10 Å and 9 Zr (3 at 3.20 and 6 at 3.35 Å)", "Zr2": "3 C at 2.34 Å, 3 Cu at 2.79 Å and 9 Zr (3 at 3.20 and 6 at 3.35 Å)", "Cu": "6 Zr at 2.79 Å and 6 Cu at 3.35 Å", "Sn": "6 Zr at 3.10 Å and 6 Sn at 3.35 Å [anticuboctahedron]", "C": "6 Zr (3 at 2.30 and 3 at 2.34 Å) [CZr₆ octahedron, angles 87 to 94°]"}, "lowest_mixture_of_other_formulas": [{"formula": "Zr3SnC", "space_group": "Cmcm", "share_of_atoms": 0.378, "formation_energy_eV_per_atom": -0.792, "structure_is_from": "OQMD"}, {"formula": "Zr3SnC2", "space_group": "P6_3/mmc", "share_of_atoms": 0.297, "formation_energy_eV_per_atom": -0.951, "structure_is_by_analogy": true}, {"formula": "Zr6C5", "space_group": "C2/m", "share_of_atoms": 0.166, "formation_energy_eV_per_atom": -0.975, "structure_is_from": "Alexandria"}, {"formula": "Zr14Cu51", "space_group": "P-6", "share_of_atoms": 0.159, "formation_energy_eV_per_atom": -0.176, "structure_is_from": "the Materials Project"}], "energy_above_that_mixture_meV_per_atom": 107}, "notes_on_the_results": {"notes": ["Through its 3 C, each Zr shares edges with 3 Zr, and corners with 9 Zr (Zr–C–Zr 92 to 179°). That count leaves out Cu and Sn.", "The formation energy is relative to ω-Zr (lower in r²SCAN than its usual form), fcc Cu, grey Sn and graphite.", "No lower state came from starting with parallel or opposed spins."]}, "run_times": {"relaxation_and_ground_state": ["The learned potential PET-MAD, first guess at the structure, which DFT may not use (8 atoms): 9 s on 4 vCPUs (AMD EPYC).", "r²SCAN single point, 10 runs (8 atoms): from 11 s (98 k-points, spin-polarised) to 22 s (432 k-points, spin-polarised, light settings) on 4 vCPUs (Intel Xeon), summing to 2.9 min.", "r²SCAN single point, 2 runs (16 atoms, spin-polarised, light settings): 16 s (288 k-points) and 32 s (216 k-points) on 16 vCPUs.", "r²SCAN relaxation (8 atoms, 363 k-points, 4 steps): 13 s on 4 vCPUs (Intel Xeon).", "r²SCAN relaxation (8 atoms, 900 k-points, 5 steps): 33 s on 16 vCPUs (Intel Xeon).", "r²SCAN single point with band energies (8 atoms, 432 k-points, bands at 150 k-points): 43 s on 4 vCPUs (Intel Xeon).", "r²SCAN single point with density of states (8 atoms, 243 k-points, 1,944-point k-mesh for the density of states): 30 s on 4 vCPUs (Intel Xeon).", "r²SCAN+SOC single point with density of states (8 atoms, 243 k-points, 1,944-point k-mesh for the density of states): 42 s on 16 vCPUs (Intel Xeon).", "Together these used 51 vCPU-minutes."]}}